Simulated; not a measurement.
{"formula": "Be2GeSiP4", "space_group": "I-4", "property": "point defect", "of": {"defect": "P vacancy"}, "method": {"name": "r²SCAN supercell at one k-point, searched from several starting structures in PBEsol, corrected for its size, and set against HSE06's band edges", "program": "VASP 6.6.1, with our DFT code for the band edges and the permittivity, and pydefect 0.10.1 for the correction", "known_error": "Seven anion vacancies' levels were 0.6 eV from measured ones on average; formation energies were 0.5 eV off for Schottky and Frenkel pairs, nearly all in halides, and a like calculation of neutral oxygen vacancies was 0.8 eV off."}, "notes": ["Charges from +3 to −1 were calculated, in a supercell of 48 atoms whose images lie 9.6 Å apart. There, at one mean-value k-point, away from Γ, VASP relaxed twelve defect structures with PBEsol, and then, with r²SCAN, the best at each charge that the defect held. A relaxation stops, often at its first step in the second functional, once it is predicted to gain under 4 meV more in the first or 8 meV in the second, and that gain is counted. One that runs out of steps may have up to 50 meV left. The size correction (after Kumagai and Oba) uses a static permittivity of 10.2 to 10.6 by axis."], "caution": "Some of these results are doubtful; see the notes after them.", "values": {"host_band_gap_eV": 1.58, "stable_charges": [1, 0, -1], "transition_levels": [{"charges": "+1/0", "above_valence_band_eV": 0.84, "below_conduction_band_eV": 0.73}, {"charges": "0/-1", "above_valence_band_eV": 1.45, "below_conduction_band_eV": 0.13}], "formation_energy_with_fermi_level_at_valence_band_top_eV": {"+1": 1.64, "0": 2.48, "-1": 3.93}, "formation_energy_with_fermi_level_in_mid_gap_eV": 2.42, "growth_for_these_energies": {"favours_the_defect": "most", "chemical_potentials_from_elements_at_0_K_eV": {"P": -0.61}, "in_equilibrium_with": ["elemental Ge", "solid BeGeP₂ from the Materials Project", "solid Be₃P₂ (structure by analogy)"]}, "opposite_growth": {"chemical_potentials_from_elements_at_0_K_eV": {"P": 0.0}, "in_equilibrium_with": ["elemental P"], "adds_to_formation_energy_eV": 0.61}, "unpaired_electrons": {"+1": 0, "0": 1, "-1": 0}, "capture_of_a_carrier": {"charge_before": 0, "captures": "hole", "zero_phonon_line_eV": 0.84, "relaxation_energy_eV": 0.16, "mean_phonon_energy_meV": 39, "huang_rhys_factor": 4.0, "classical_barrier_to_nonradiative_capture_eV": 0.76, "emission_peak_if_radiative_eV": 0.69, "emission_width_at_300_K_eV": 0.23}}, "structure": {"cell": {"a": 5.152, "c": 10.293}, "sites": [["Be", "2a", 0, 0, 0], ["Be", "2c", 0, 0.5, 0.25], ["Ge", "2b", 0, 0, 0.5], ["Si", "2d", 0, 0.5, 0.75], ["P", "8g", 0.2306, 0.2437, 0.1274]], "relaxed_in": "r²SCAN", "starting_structure": "a calculated one from the Open Quantum Materials Database"}, "ground_state": {"method": "r²SCAN", "program": "our DFT code", "energy_above_hull_meV_per_atom": 0, "magnetic_order": "none"}, "notes_on_the_results": {"notes": ["Aligned by the mean electrostatic potential, HSE06's valence-band top lies 0.31 eV below r²SCAN's, and its conduction-band bottom 0.16 eV above r²SCAN's, whose gap is 1.11 eV with the supercell's settings. Unless it is said below, a deep level stays put while those edges move, so its depth changes by that edge's shift.", "At a charge of +1, its 2 nearest Be (at first 2.17 Å away) move about 0.35 Å outwards, its nearest Si (at first 2.26 Å away) moves about 0.05 Å inwards, and its nearest Ge (at first 2.32 Å away) moves about 0.3 Å inwards. At a charge of 0, with one unpaired electron and 52% of the atoms' spin on one Si and one Ge, its 2 nearest Be (at first 2.17 Å away) move about 0.3 Å outwards, its nearest Si (at first 2.26 Å away) moves about 0.1 Å inwards, and its nearest Ge (at first 2.32 Å away) moves about 0.35 Å inwards. At a charge of −1, its 2 nearest Be (at first 2.17 Å away) move about 0.2 Å outwards, its nearest Si (at first 2.26 Å away) moves about 0.2 Å inwards, and its nearest Ge (at first 2.32 Å away) moves about 0.35 Å inwards.", "At a charge of 0 the defect can capture a hole from the valence-band top, which frees 0.84 eV. The atoms then move, by 1.8 amu^½ Å in mass-weighted distance, and give 0.16 eV to phonons, so the emission peaks at 0.69 eV. Of that relaxation, 0.03 eV is the correction for the cell's size, mostly for the ions' polarisation beyond it. The motion and its forces are only those within the cell. By the forces that set off that motion, the phonons' mean energy is 39 meV, and so the Huang–Rhys factor is 4.0. That makes the band 0.18 eV wide at half its height in the cold, and 0.23 eV at 300 K. The two states' parabolas cross 0.76 eV up, which is the classical barrier to capture without light. Any error in HSE06's gap passes into these energies. Stiff modes rule the phonons' mean energy, so the Huang–Rhys factor is a lower bound. In our tests in GaN, this method's emission peaks were 0.15 to 0.9 eV too low.", "The level (0/−1) lies inside r²SCAN's own conduction band, and would leave the gap if it moved with that edge to HSE06's.", "The remaining notes are on the crystal's structure and ground state.", "At its size, the gap in r²SCAN is typically 20 to 40% too narrow, by our tests, and can be under half the real one."]}, "run_times": {"this_property": ["Our DFT code, r²SCAN single point (8 atoms, 75 k-points): 7 s on 4 vCPUs (AMD EPYC).", "Our DFT code, HSE06 single point with band energies (8 atoms, 128 k-points, bands at 2 k-points): 36 s on 16 vCPUs (AMD EPYC).", "Our DFT code, r²SCAN single point with band energies (8 atoms, 128 k-points, bands at 4 k-points): 7 s on 4 vCPUs (AMD EPYC).", "Our DFT code, r²SCAN DFPT Γ-point phonons, permittivity and Born charges with their ground state (8 atoms, 128 k-points, 432-point k-mesh for the density and further k-points of its own for the field's response): 24 s on 16 vCPUs (AMD EPYC).", "pydefect, finite-size charge corrections, 13 runs: 2 to 4 s each on 4 vCPUs, summing to 31 s.", "Its runs, timed or not, include those on the perfect crystal, and any on an element, but not those behind its hull of competing phases."]}}